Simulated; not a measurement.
{"formula": "BaSr19", "space_group": "P4/mmm", "property": "electric field gradients and quadrupole couplings", "method": {"name": "r²SCAN", "program": "dft", "known_error": "In our tests on 74 crystals, none a known magnet or with a U, 83 quadrupole couplings lay typically 10% from the measured ones, but small ones can be far off, and in four salts with nearly degenerate d orbitals Fe's Mössbauer splittings were mostly 1.6 to 3 times too large."}, "notes": ["The gradients are those of the magnetic state, whose order, uneven filling of the orbitals or slight distortion can give a site a gradient or an asymmetry that the structure's symmetry forbids."], "caution": "Some of these results are doubtful; see the notes after them.", "structure": {"cell": {"a": 6.125, "c": 30.788}, "sites": [["Ba", "1a", 0, 0, 0], ["Sr", "1c", 0.5, 0.5, 0], ["Sr", "2e", 0, 0.5, 0.5], ["Sr", "2g", 0, 0, 0.2026], ["Sr", "2g", 0, 0, 0.401], ["Sr", "2h", 0.5, 0.5, 0.2028], ["Sr", "2h", 0.5, 0.5, 0.401], ["Sr", "4i", 0, 0.5, 0.1032], ["Sr", "4i", 0, 0.5, 0.3019]], "relaxed_in": "r²SCAN", "starting_structure": "a guess, made by putting other elements into another crystal's structure, and relaxing or resizing it with learned potentials"}, "values": {"sites": null}, "ground_state": {"method": "r²SCAN", "program": "dft", "energy_above_hull_meV_per_atom": 7, "magnetic_order": "ferromagnetic"}, "notes_on_the_results": {"notes": ["The gradients are for atoms at rest. Vzz is the tensor's principal value of largest size, in 10²¹ V/m², and η its asymmetry. C_Q is the size of eQVzz/h, for ¹³⁷Ba, which has spin 3/2 and Q = +236 mb (Stone, IAEA, INDC(NDS)-0833, 2021). A site's number counts its element's sites in the structure's order. None is given as a value, since a gradient at Ba didn't settle.", "The gradient at Ba didn't settle, since its Vzz of about +0.14 changes by 0.06 on a coarser mesh of k-points.", "Vzz at other sites: Sr1 −1.16, Sr2 +0.06, Sr3 −0.13, Sr4 +0.06, Sr5 +0.04, Sr6 +0.07, Sr7 +0.17, Sr8 +0.02. Vzz at Sr2 is unsure, since it changes much with the k-points.", "At another element's site that isn't called unsure, a coarser mesh of k-points may change the gradient by up to a quarter, or by 0.04 × 10²¹ V/m² where it is small.", "The remaining notes are on the crystal's structure and ground state.", "DFT often gives a metal weak moments that the real one lacks, so this one's may not be real."]}, "run_times": {"this_property": ["r²SCAN single point with electric field gradients (20 atoms, 256 k-points, spin-polarised): 22 min on 32 vCPUs (AMD EPYC).", "r²SCAN single point with electric field gradients (20 atoms, 98 k-points, spin-polarised): 15 min on 16 vCPUs (AMD EPYC).", "Together these used 16 vCPU-hours."]}}